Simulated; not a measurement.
{"formula": "TeO2", "space_group": "P2_12_12_1", "property": "point defect", "of": {"defect": "O vacancy", "site": ["O", "4a", 0.2252, 0.3572, 0.5397]}, "method": {"name": "r²SCAN supercell at one k-point, searched from several starting structures in PBEsol, corrected for its size, and set against HSE06's band edges", "program": "VASP 6.6.1, with our DFT code for the band edges and the permittivity, and pydefect 0.10.1 for the correction", "known_error": "Seven anion vacancies' levels were 0.6 eV from measured ones on average; formation energies were 0.5 eV off for Schottky and Frenkel pairs, nearly all in halides, and a like calculation of neutral oxygen vacancies was 0.8 eV off."}, "notes": ["A charge more negative than −2 would be unusual for this defect, and isn't counted. Its last electrons may be trapped on the host's atoms beside it. Whether a charge more negative than 0 is stable isn't known, since that turns on an energy that this method can't give.", "The remaining notes are on the crystal's structure and ground state.", "The gap in r²SCAN is typically 20 to 30% too narrow, by our tests.", "With spin–orbit coupling a gap in r²SCAN is usually too narrow, so it needn't be nearer the real one than the gap without."], "caution": "Some of these results are doubtful; see the notes after them.", "values": {"host_band_gap_eV": 4.25, "stable_charges": [2, 0], "further_charges_may_be_stable": true, "transition_levels": [{"charges": "+2/0", "above_valence_band_eV": 1.94, "below_conduction_band_eV": 2.3}], "formation_energy_with_fermi_level_at_valence_band_top_eV": {"+2": -2.71, "+1": -0.61, "0": 1.18}, "formation_energy_with_fermi_level_in_mid_gap_eV": 1.18, "growth_for_these_energies": {"favours_the_defect": "most", "chemical_potentials_from_elements_at_0_K_eV": {"O": -1.59}, "in_equilibrium_with": ["elemental Te"]}, "opposite_growth": {"chemical_potentials_from_elements_at_0_K_eV": {"O": -1.1}, "in_equilibrium_with": ["O₂ gas at 1000 K and 1 bar"], "adds_to_formation_energy_eV": 0.49}, "capture_of_a_carrier": {"charge_before": 2, "captures": "electron", "zero_phonon_line_eV": 2.15, "relaxation_energy_eV": 1.49, "mean_phonon_energy_meV": 21, "huang_rhys_factor": 69.8, "classical_barrier_to_nonradiative_capture_eV": 0.07, "emission_peak_if_radiative_eV": null, "emission_width_at_300_K_eV": null}}, "structure": {"cell": {"a": 4.433, "b": 4.882, "c": 8.785}, "sites": [["Te", "4a", 0.1184, 0.0321, 0.3975], ["O", "4a", 0.1712, 0.2464, 0.2246], ["O", "4a", 0.2252, 0.3572, 0.5397]], "relaxed_in": "r²SCAN", "starting_structure": "a measured one from the Crystallography Open Database"}, "ground_state": {"method": "r²SCAN", "program": "our DFT code", "energy_above_hull_meV_per_atom": 0, "magnetic_order": "none"}, "notes_on_the_results": {"notes": ["Charges from +2 to −4 were calculated, in a supercell of 48 atoms whose images lie 9.8 Å apart. There, at one mean-value k-point, away from Γ, VASP relaxed 23 defect structures with PBEsol, and then, with r²SCAN, the best at each charge that the defect held. A relaxation stops, often at its first step in the second functional, once it is predicted to gain under 4 meV more in the first or 8 meV in the second, and that gain is counted. One that runs out of steps may have up to 50 meV left. The size correction (after Kumagai and Oba) uses a static permittivity of 11 to 22 by axis. Of two sites it is on the one that is lowest at a charge of +2, by 0.20 eV in PBEsol. Its other charges were started only there, and on another site its levels may differ.", "Aligned by the mean electrostatic potential, HSE06's valence-band top lies 0.50 eV below r²SCAN's, and its conduction-band bottom 0.28 eV above r²SCAN's, whose gap is 3.46 eV with the supercell's settings. These values leave out spin–orbit coupling, which narrows the ground state's gap by 0.13 eV. Unless it is said below, a deep level stays put while those edges move, so its depth changes by that edge's shift.", "The level (+2/0) takes more than one electron at once (negative U), and there the charge +1 lies 0.16 eV higher.", "At a charge of +2, one Te atom nearby moves 1.0 Å away from the site, and then has 3 O at 1.82 to 2.12 Å. At a charge of 0, its 2 nearest Te (at first 1.91 to 2.07 Å away) move by up to 0.3 Å inwards. At a charge of −4, one Te atom nearby moves 1.4 Å towards the site, and then has 2 O at 2.34 to 2.82 Å and 1 Te at 2.75 Å.", "At a charge of −2 it or the atoms near it can rearrange, but the best such structure that was found misses being stable by 0.09 eV where it comes nearest: one O atom nearby moves 1.2 Å away from the site, and then has 2 Te at 1.95 to 2.28 Å.", "At a charge of +2 the defect can capture an electron from the conduction-band bottom, which frees 2.15 eV. The atoms then move, by 11.7 amu^½ Å in mass-weighted distance, and give 1.49 eV to phonons, so the emission peaks at 0.65 eV. Of that relaxation, 0.20 eV is the correction for the cell's size, mostly for the ions' polarisation beyond it. The motion and its forces are only those within the cell. By the forces that set off that motion, the phonons' mean energy is 21 meV, and so the Huang–Rhys factor is 70. That makes the band 0.42 eV wide at half its height in the cold, and 0.67 eV at 300 K. The two states' parabolas cross 0.07 eV up, which is the classical barrier to capture without light. Any error in HSE06's gap passes into these energies. This capture is at the level (+2/+1), 2.10 eV above the valence-band top and 2.15 eV below the conduction-band bottom. That isn't among the levels above, since the state at a charge of +1 misses being stable by 0.16 eV where it comes nearest. In that state, with one unpaired electron and 61% of the atoms' spin on one Te, its 2 nearest Te (at first 1.91 to 2.07 Å away) move by 0.1 to 0.3 Å outwards. Stiff modes rule the phonons' mean energy, so the Huang–Rhys factor is a lower bound. By these energies so much of what the capture frees goes to phonons that it would hardly give light, so its peak and width are only for information. The electron is taken from its band's edge, though by this method it first traps itself in this crystal, by 0.62 eV, which would lower the zero-phonon line by as much. In our tests in GaN, this method's emission peaks were 0.15 to 0.9 eV too low.", "At a charge of −4 at least one starting structure didn't settle, or rearranged the whole cell, and is left out.", "These numbers aren't settled, and are only for information. With the Fermi level at the valence-band top, the formation energy came out at 4.63 eV at a charge of −1, 7.97 eV at −2, 11.59 eV at −3 and 14.59 eV at −4. Counted from the valence-band top, the runs put the level (0/−4) at 3.35 eV.", "O₂ is taken as no richer than at 1000 K and 1 bar, and all else is at 0 K. With the Fermi level less than 1.35 eV above the valence-band top its energy is below zero, so it would form until it had pushed the Fermi level back.", "Only the nearest neighbours are listed, so longer bonds may be left out. HSE06 often makes so wide a gap too narrow, by a few tenths of an eV or, in the widest, by over 2 eV, so levels may lie further from one edge or both than is given, and one just inside the true gap may be missed. The edges' error also passes into the formation energies of charged states, and of those with a shallow or localised carrier."]}, "run_times": {"this_property": ["Our DFT code, r²SCAN single point (12 atoms, 48 k-points): 8 s on 4 vCPUs (AMD EPYC).", "Our DFT code, HSE06 single point with band energies (12 atoms, 32 k-points, bands at 4 k-points): 43 s on 16 vCPUs (AMD EPYC).", "Our DFT code, r²SCAN single point with band energies (12 atoms, 108 k-points, bands at 4 k-points): 9 s on 4 vCPUs (AMD EPYC).", "Our DFT code, r²SCAN DFPT Γ-point phonons, permittivity and Born charges with their ground state (12 atoms, 48 k-points, further k-points of its own for the field's response): 21 s on 16 vCPUs (AMD EPYC).", "pydefect, finite-size charge corrections, 26 runs: 2 to 4 s each on 4 vCPUs, summing to 59 s.", "Its runs, timed or not, include those on the perfect crystal, and any on an element, but not those behind its hull of competing phases."]}}